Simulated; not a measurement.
{"step": "Rh(EtCp)(chd)* + O* → Rh(cyclo[CH2CHCHCHCHCH])(EtCp)* + OH*", "covered_by": "O*, 12 in the cell, or 7.6 a nm²", "abbreviations": {"EtCp": "ethylcyclopentadienyl, C7H9", "chd": "1,3-cyclohexadiene, C6H8"}, "face": "Rh(111)", "about": "Part of a network of reactions for the thermal atomic layer deposition of Rh on itself. The slab was cut from the crystal at rev-vdW-DF2's lattice (a = 3.811 Å), and is 6.6 Å thick, with its lowest 50% of atoms held. In rev-vdW-DF2's tests of this slab with Cl, CO and an adatom, a finer k-mesh than the energies' moved an energy of adsorption by up to 0.01 eV (0.6%), a wider cell (where the site was the same) by 0.04 eV (2.1%), and more held layers by 0.06 eV (3.0%), where the percentages are of those energies' mean size. The clean slab has no moment in rev-vdW-DF2, but r²SCAN+rVV10 has a magnetic state that is 3 meV an atom lower, which isn't used.", "method": "Plane-wave PAW DFT in our DFT code. rev-vdW-DF2 made the structures and vibrations, from starts that learned potentials proposed, and r²SCAN+rVV10, optB88-vdW and RPBE are single points on those structures. optB88-vdW is close kin to rev-vdW-DF2, so their agreement shows little. RPBE has no dispersion, so it binds large fragments too weakly, to the slab and to each other. A star marks what is adsorbed. Energies are electronic, with no zero-point energy unless they say so. PET-MAD ran with D3 dispersion. The slab is Rh100, with its lowest 50 atoms held, in a cell of 1.57 nm² by 27.5 Å, with a dipole correction. Its k-mesh is 2×2 shifted for structures and 3×3 for energies, which are extrapolated from a Gaussian smearing of 0.2 eV. Each energy had a search for lower electronic states. rev-vdW-DF2's also tested for a magnet, and the other methods have spin only where it found one. In a bond or a structure the slab's atoms are marked (s) and the layer's (l), and z is from the slab's highest atom under the layer alone. Atoms count as bonded within 1.22 times the sum of their covalent radii plus 0.1 Å, and hollows of different stacking aren't told apart. Wavenumbers are with the slab held still, so by the reduced mass the stretch of a bond to one of its atoms is too low, by up to about half where that atom is much the lighter. The layer is held still too, so the stretch of a heavy atom's bond to one of its light atoms can be several times too low. The layer's copies are spectators, and whatever the equation names is added to them. Every structure has that same count, which stay whole on the slab but are arranged anew, and its energy is taken against the layer alone, as its own search arranged it, which needn't be the lowest way. What is added can squeeze the spectators into the rest of a small cell, which can cost more than on a wide face at this coverage. Only a metal atom that is added, bare or in a complex, may bond to spectators, and not if one of its ligands is their like. Any other bond to one counts as another species, and so as another step. Whether such a layer would form, or last at a process's temperature, isn't tested here. Each reactant and product is at its lowest found, in a cell of its own with the whole layer. But Rh(EtCp)(chd)* was sought by landing the free molecule, so a lower form may lie behind a barrier. A path may pass through such a form, and the values still count from the given one.", "the_layer_alone_in_rev-vdW-DF2": {"copies_by_their_bonds": {"O to 3 Rh": 12}}, "search": "The learned potential PET-MAD began 18 scans and 40 guesses with the bonds half made, tried tops in 64 further arrangements of the spectators, and refined the lowest. DFT tried 3 of its lowest paths, and a lower one may exist. Moves between sites, of the spectators too, are taken to be faster than the step.", "known_errors": ["Against 15 barriers of small molecules on Ru, Rh, Ir and NiAl, derived from measurements (three are those of functionals that match molecular beams, one of them RPBE), the mean absolute error was 0.41 eV (46% of the mean size) in rev-vdW-DF2, 0.50 (55%) in r²SCAN+rVV10, 0.35 (39%) in optB88-vdW and 0.16 (18%) in RPBE. On average rev-vdW-DF2 put the 7 from the gas 0.56 eV (77%) too low, the 5 splittings on the surface 0.29 eV (31%) too low and the 3 recombinations 0.28 eV (22%) too high. In rev-vdW-DF2, 29 differences between them of over 0.2 eV (0.87 on average) were 58% off, and 86% had the right sign. So rev-vdW-DF2 missed our pass mark (0.2 eV and 25%, with differences under 50% off and 85% right in sign). RPBE met it. Trends between faces are barely tested. No measured case had a halogen, a precursor or a large ligand, or was on Mo or a silicide.", "In all 26 whole reactions that were checked against tabulated enthalpies (of metal halides, carbonyls and RuO₄), all four methods put the way from the gaseous precursor to the film too far uphill, by a mean 1.6 to 1.9 eV a molecule (47% to 57% of the mean size). Their spread doesn't show this error, and how it's shared among the steps is unknown.", "That check is of clean faces. Among spectators only two values were checked, water's binding among O on Ru and CO's barrier to burning among O on Rh (with 0.44 of a layer, against the measured 0.5), and the mean absolute error was 0.18 eV (20% of the mean size) in rev-vdW-DF2, 0.33 (37%) in r²SCAN+rVV10, 0.18 (21%) in optB88-vdW and 0.27 (30%) in RPBE. These are too few for a pass.", "A lower arrangement may exist. A fragment that is no step's reactant has seldom had such a start.", "Of 161 random states and tops on covered faces, a search twice as long from another seed found one lower by over 0.1 eV for 29 (18%), by 1.12 eV at most, and only a higher one for 25. It found one for 1 of the 2 that had none.", "In 14 random cases with no spin in the narrower cells, VASP's r²SCAN+rVV10 gave the saddles' heights over their two ends within 0.008 eV of this program's on average (1.0% of their mean size), and 0.04 eV at worst."], "outcome": "The top is a saddle that was converged on DFT's forces, with a negative curvature along its mode. DFT relaxations from its two sides gave the structures before and after it. Those could stop at 0.05 eV/Å, so either may be a shelf and no true minimum.", "top_above_the_reactants_eV": {"covered": {"rev-vdW-DF2": 0.63, "r²SCAN+rVV10": 0.66, "optB88-vdW": 0.68, "RPBE": 0.78, "range": "0.15 eV, 22% of their mean size (0.05 eV without RPBE)"}, "clean": {"rev-vdW-DF2": 1.18, "r²SCAN+rVV10": 1.25, "optB88-vdW": 1.2, "RPBE": 1.51}}, "rise_of_the_top_from_the_clean_face_eV": {"r²SCAN+rVV10": 0.73, "optB88-vdW": 0.35, "RPBE": -0.38, "signs": "differ, but only by RPBE's"}, "rates": {"about": "By transition-state theory, at kT/h over the highest in free energy of the top and the two sides, with no tunnelling, diffusion or count of equivalent paths. Where two fragments meet, a constant is per site, and is to be multiplied by both coverages. The adsorbate's atoms vibrate harmonically on a rigid slab, with imaginary modes and those under 50 cm⁻¹ raised to that, which understates the entropy of what is loosely bound. They leave out the layer's own vibrations and the entropy of its arrangements. The products apart have no energy here, so no rise to them is counted.", "°C": [200, 300, 400], "forward": {"rev-vdW-DF2_zero_point_change_to_the_top_eV": -0.15, "rev-vdW-DF2_prefactor_over_the_top_at_300_°C_per_s": "2.7e+12", "log10_rate_constant_per_s": {"rev-vdW-DF2": [7.3, 8.3, 8.9], "r²SCAN+rVV10": [6.9, 7.9, 8.6], "optB88-vdW": [6.7, 7.7, 8.5], "RPBE": [5.7, 6.9, 7.8], "range": [1.6, 1.4, 1.1], "range_without_RPBE": [0.6, 0.6, 0.4]}}}, "in_rev-vdW-DF2": {"apart": {"Rh(EtCp)(chd)*": "no bond to the slab", "O*": "O to 3 Rh"}, "along_the_path": {"before": {"eV_against_the_top_on_the_structures_mesh": -0.52, "parting_C27–H29_Å": 1.11, "forming_H29–O32_Å": 2.32, "bonded": "O to 3 Rh"}, "top": {"eV_against_the_top_on_the_structures_mesh": 0.0, "parting_C27–H29_Å": 1.34, "forming_H29–O32_Å": 1.25, "bonded": "O to 3 Rh"}, "after": {"eV_against_the_top_on_the_structures_mesh": -1.1, "parting_C27–H29_Å": 3.1, "forming_H29–O32_Å": 0.98, "bonded": "O to 2 Rh"}}, "at_the_top": {"bonds_to_the_slab_Å": {"O32–Rh(s)": [2.04, 2.11, 2.12]}, "own_bonds_Å": {"C2–C6": 1.53, "Rh1–C9": 2.24, "C6–C9": 1.5, "Rh1–C10": 2.21, "C9–C10": 1.44, "Rh1–C12": 2.21, "C10–C12": 1.44, "Rh1–C14": 2.23, "C12–C14": 1.43, "Rh1–C16": 2.19, "C9–C16": 1.44, "C14–C16": 1.44, "Rh1–C18": 2.12, "Rh1–C20": 2.15, "C18–C20": 1.43, "Rh1–C22": 2.23, "C20–C22": 1.42, "C22–C24": 1.51, "C24–C27": 1.54, "C27–H29": 1.34, "Rh1–C30": 2.2, "C18–C30": 1.43, "C27–C30": 1.44, "H29–O32": 1.25}, "bader_charge_e": 0.09, "bader_charges_e": {"Rh1": 0.51, "C2": 0.03, "C6": 0.07, "C9": -0.05, "C10": -0.09, "C12": -0.09, "C14": -0.09, "C16": -0.1, "C18": -0.08, "C20": -0.05, "C22": -0.08, "C24": 0.07, "C27": -0.12, "C30": -0.08, "O32": -0.83}, "work_function_eV": {"the_layer_alone": 6.37, "with_it": 4.25}, "wavenumbers_cm-1": "1251i 21 30 35 38 48 66 81 104 111 139 158 206 228 261 276 293 307 334 337 341 375 411 428 464 529 555 568 577 594 618 624 764 782 787 812 816 828 843 858 875 879 888 916 919 948 970 982 993 1003 1009 1031 1040 1046 1057 1070 1103 1120 1130 1178 1189 1203 1209 1248 1281 1297 1298 1336 1359 1361 1370 1377 1403 1421 1424 1430 1440 1451 1456 1465 2884 2913 2942 2955 2987 3005 3014 3015 3069 3087 3097 3105 3131 3141 3149 3159", "to_the_nearest_spectators_Å": ["H31–O(l) 2.26", "H19–O(l) 2.53", "H8–O(l) 2.91"], "structure_Å": "Rh1 0.00 0.00 5.14; C2 2.56 -2.67 3.86; H3 2.46 -1.72 3.32; H4 2.82 -3.44 3.13; H5 3.40 -2.58 4.56; C6 1.26 -3.04 4.59; H7 1.40 -4.01 5.10; H8 0.46 -3.22 3.85; C9 0.79 -2.05 5.60; C10 1.56 -1.05 6.29; H11 2.63 -0.86 6.14; C12 0.71 -0.34 7.20; H13 1.02 0.46 7.87; C14 -0.60 -0.88 7.09; H15 -1.48 -0.57 7.65; C16 -0.56 -1.90 6.08; H17 -1.40 -2.50 5.73; C18 0.14 0.22 3.03; H19 0.61 -0.57 2.45; C20 0.93 1.24 3.66; H21 2.01 1.23 3.55; C22 0.24 2.13 4.53; H23 0.84 2.78 5.16; C24 -1.16 2.58 4.18; H25 -1.63 3.06 5.05; H26 -1.12 3.35 3.38; C27 -1.98 1.36 3.74; H28 -2.93 1.18 4.27; H29 -2.45 1.69 2.53; C30 -1.25 0.18 3.34; H31 -1.82 -0.70 3.04; O32 -2.66 1.92 1.32; Rh(s) -4.13 1.29 -0.06; Rh(s) -1.46 1.20 -0.17; Rh(s) -2.74 3.50 -0.09; O(l) -1.34 -1.85 1.15; O(l) 2.61 0.28 1.15; O(l) 0.01 -4.22 1.15"}}, "notes": ["Rh(EtCp)(chd)* is bound differently on the clean face (C to 1 Rh (×4)), so the two faces' values are of unlike states.", "Some of the clean face's values are from a cell of another width.", "The two faces' tops are bound in unlike ways, so their difference includes a change of path."], "doubts": ["Some of these results are doubtful; see the notes after them."], "notes_on_the_results": {"doubts": ["Rh(EtCp)(chd)* has a moment, but r²SCAN+rVV10 would make the whole slab a magnet. So that method ran without spin, and its energy includes rev-vdW-DF2's change with spin, of -0.01 eV.", "Rh(EtCp)(chd)* has no bond to the surface, but a Bader charge of +0.59 e in rev-vdW-DF2. The energy of such a transfer of charge depends on the cell's area, and these functionals tend to overstate it."]}, "run_times": ["a search for a fragment's layers with the learned potential PET-MAD (133 atoms): 1,316 s on 16 vCPUs (AMD EPYC).", "anneals by molecular dynamics, and relaxations with a learned potential, and not DFT (112 atoms): 91 s on one shared H100.", "relaxations with a learned potential, and not DFT (112 atoms): 1 s on one shared H100.", "rev-vdW-DF2 relaxation of a slab in our DFT code, 5 runs (112 atoms): 83 to 244 s each on 16 vCPUs (AMD EPYC, Intel Xeon).", "rev-vdW-DF2 single point on a slab in our DFT code, with a search for lower electronic states, 4 runs (112 to 144 atoms): 72 to 1,068 s each on 16 vCPUs (AMD EPYC).", "a search for a fragment's poses with the learned potential PET-MAD (131 atoms): 1,600 s on 16 vCPUs (AMD EPYC).", "a search for a step's saddles with the learned potential PET-MAD, 2 runs (132 to 144 atoms): 2,311 to 2,431 s each on 16 vCPUs (AMD EPYC).", "a search for a fragment's poses among spectators with the learned potential PET-MAD (143 atoms): 718 s on 16 vCPUs (Intel Xeon).", "rev-vdW-DF2 search for a saddle and its ends in our DFT code, with the learned potential PET-MAD choosing the steps (144 atoms): 3,532 s on 16 vCPUs (AMD EPYC).", "r²SCAN+rVV10 single point on a slab in our DFT code, with a search for lower electronic states, 2 runs (112 to 144 atoms): 408 to 477 s each on 16 vCPUs (AMD EPYC).", "optB88-vdW single point on a slab in our DFT code, with a search for lower electronic states, 2 runs (112 to 144 atoms): 104 to 325 s each on 16 vCPUs (AMD EPYC, Intel Xeon).", "RPBE single point on a slab in our DFT code, with a search for lower electronic states, 2 runs (112 to 144 atoms): 100 to 165 s each on 16 vCPUs (AMD EPYC, Intel Xeon).", "rev-vdW-DF2 force constants of an adsorbate by finite differences in our DFT code, 6 runs (144 atoms): 1,130 to 3,829 s each on 16 vCPUs (AMD EPYC, Intel Xeon)."]}